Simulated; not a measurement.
{"formula": "NaCrW2O8", "space_group": "P2/c", "property": "effective masses", "method": {"name": "r²SCAN+U without spin–orbit coupling or phonons, as the bare bands' conductivity masses, averaged over each edge's carriers at 300 K", "program": "The DFT code and BoltzTraP2 26.3.1"}, "notes": ["A carrier's mass is the harmonic mean over directions.", "The distance to the next band is the least at one k-point, among the states within 0.1 eV of the edge.", "The moments are held in their order, which a real crystal may have lost at 300 K. Another order, even of nearly the same energy, can halve or double a heavy mass.", "Values are capped at 50 mₑ. A heavier mass is only rough, and the interpolation's noise can make it far too light.", "These masses can depend strongly on the U, and with the same U two codes differed by a quarter in one of our tests. Real carriers in such a crystal may hop as small polarons, which are left out.", "The remaining notes are on the crystal's structure and ground state.", "In our tests on oxides, the gap in r²SCAN with a U missed measured ones by 0.5 eV on average, and was about as often too wide as too narrow.", "r²SCAN+U can choose the wrong magnetic order, or give one to a crystal that really has none."], "caution": "Some of these results are doubtful; see the notes after them.", "structure": {"cell": {"a": 9.808, "b": 5.733, "c": 4.949, "beta": 90.12}, "sites": [["Na", "2e", 0, 0.1916, 0.25], ["Cr", "2f", 0.5, 0.1481, 0.25], ["W", "4g", 0.2646, 0.3179, 0.7361], ["O", "4g", 0.1465, 0.1202, 0.6168], ["O", "4g", 0.1714, 0.4117, 0.0474], ["O", "4g", 0.3771, 0.3742, 0.4216], ["O", "4g", 0.3917, 0.1209, 0.9103]], "relaxed_in": "r²SCAN+U (U = 1 eV on Cr and 3 eV on W)", "starting_structure": "a calculated one from the Materials Project"}, "values": {"electron_mass_mₑ": 2.6, "electron_masses_by_direction_mₑ": {"along c": 1.5, "along b": 2.2, "along a": "over 50"}, "electron_density_of_states_mass_mₑ": 3.2, "effective_density_of_conduction_states_at_300_K_per_cm3": 1.4e+20, "distance_to_the_next_conduction_band_of_its_spin_eV": 0.12, "hole_mass_mₑ": 17, "hole_masses_by_direction_mₑ": {"along c": 5.9, "along b": "over 50", "along a": "over 50"}, "hole_density_of_states_mass_mₑ": 17, "effective_density_of_valence_states_at_300_K_per_cm3": 1.8e+21, "distance_to_the_next_valence_band_of_its_spin_eV": 0.0}, "ground_state": {"method": "r²SCAN+U", "program": "dft", "energy_above_hull_meV_per_atom": 0, "magnetic_order": "antiferromagnetic"}, "notes_on_the_results": {"notes": ["Electrons: 1.49 mₑ along c, 2.19 along b and 96 along a, with a harmonic mean of 2.63. Their density-of-states mass, with all bands and valleys, is 3.20 mₑ. At the edge's own wavevector, the next band of its spin lies 0.24 eV higher. Among the states within 0.1 eV of the edge, that vertical distance falls to about 0.12 eV.", "Holes: 5.87 mₑ along c, 180 along b and 290 along a, with a harmonic mean of 16.7. Their density-of-states mass, with all bands and valleys, is 17.2 mₑ. At the edge's own wavevector, the next band of its spin lies 0.05 eV lower. Among the states within 0.1 eV of the edge, that vertical distance falls to zero.", "The magnetic cell is twice as large as the crystal's primitive cell. That folds the bands, so the next band can be the same one, brought from another wavevector."], "on_the_method": {"known_error": "We have no test on magnets or on bands as narrow as its holes', whose masses depend strongly on the functional and the U, and whose real carriers often hop as small polarons."}}, "run_times": {"this_property": ["r²SCAN+U single point with band energies, 8 runs (48 atoms, 64 k-points, spin-polarised): from 33 s (bands at 1 k-point) to 3.0 min (bands at 235 k-points) on 16 vCPUs (AMD EPYC), summing to 17 min.", "BoltzTraP2, band interpolation and Boltzmann transport (48 atoms, 20 bands, 486 irreducible k-points): 6 s on 4 vCPUs (AMD EPYC).", "Together these used 4.7 vCPU-hours."]}}